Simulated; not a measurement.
{"formula": "Ti2Rh3Ir3", "space_group": "Pmmm", "property": "Bader charges", "method": {"name": "r²SCAN, with Bader's analysis of the density", "program": "our DFT code", "known_error": "In our tests on over 100 crystals, our DFT code's and VASP's mean charges of an element differed by 0.01 e in the median, and by about 0.3 e at most, in perchlorates, where our DFT code's match a calculation with all the electrons."}, "notes": ["Sites are numbered by element in the order of the structure's list, and are given only where an element's atoms differ by 0.05 e or more.", "A Bader charge is not an oxidation state: in a salt it's usually smaller, and in an alloy it also counts how the atoms share the space.", "Our own script averages the atoms' charges, and gives any maximum of the density on a bond between two like atoms of a non-metal or metalloid to those atoms.", "Electrons between the atoms, as in an electride, count as an atom's unless the density has a maximum there.", "The values leave out spin–orbit coupling."], "values": {"mean_charges_e": {"Ti": 1.6, "Rh": -0.39, "Ir": -0.68}, "charges_of_unlike_sites_e": {"Rh1": -0.42, "Rh2": -0.32, "Rh3": -0.42, "Ir1": -0.64, "Ir2": -0.7}, "mean_basin_volumes_Å3": {"Ti": 8.6, "Rh": 14.9, "Ir": 17.0}}, "structure": {"cell": {"a": 3.833, "b": 3.834, "c": 7.681}, "sites": [["Ti", "2q", 0, 0, 0.2499], ["Rh", "1b", 0.5, 0, 0], ["Rh", "1d", 0.5, 0, 0.5], ["Rh", "1e", 0, 0.5, 0], ["Ir", "1g", 0, 0.5, 0.5], ["Ir", "2t", 0.5, 0.5, 0.25]], "relaxed_in": "r²SCAN", "starting_structure": "a calculated one from the Open Quantum Materials Database"}, "ground_state": {"method": "r²SCAN", "program": "our DFT code", "energy_above_hull_meV_per_atom": 1, "magnetic_order": "none"}, "run_times": {"this_property": ["Our DFT code, r²SCAN single point with Bader charges (8 atoms, 800 k-points): 33 s on 4 vCPUs (AMD EPYC)."]}}